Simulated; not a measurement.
{"formula": "Y2Pd3ZnSi4", "space_group": "P-4m2", "property": "orbital make-up of the electronic states", "method": {"name": "r²SCAN, with Löwdin's projections of the states", "program": "our DFT code", "known_error": "In our tests on 61 crystals, our DFT code and VASP agreed within 0.05 eV on a centre and 1 point on a share nine times in ten, but another choice of orbitals often changes a share by 10 to 60% of itself, and typically moves a centre by 0.1 eV, or by 0.3 for an early metal's d and 0.7 for a metal's p."}, "notes": ["Our DFT code projects the states on free atoms' orbitals, made orthogonal by Löwdin's method, and our own script averages over energy, so counts and shares are approximate.", "A shell's centre is the mean energy of the middle 80% of its filled states, over all its element's atoms, and its marks are the means around their 10% and 90% points. Its count includes its share of the bonds, so a formally empty shell has one too.", "In our tests against measurement (in arXiv:1505.05245 and arXiv:2007.11150), r²SCAN put the d states of Zn and Cd 1.6 to 3.2 eV too high.", "Energies are from the Fermi level, and states are counted down to −12 eV, or −17 for Y 4d, Zn 3d and Si 3p. A shell may have gaps between its marks, so its centre is a mean and needn't be a level. Weight in a distant band can pull a mark far out, and the centre too.", "Densities of states are of both spins, and are converged to about 5%, except beside narrow peaks and in dips. Those at the Fermi level are averaged over about 0.1 eV, so beside a steep edge they take in its tail.", "The rest of the states lies in shells that aren't named, such as most elements' outer s, or in no orbital, as between the atoms. Most metals' empty p shells aren't projected on, so their neighbours' counts and shares take in part of that weight.", "The d shell of Y is wide enough to take in part of the neighbours' states, so its weight in the filled states and at the Fermi level can be too high."], "structure": {"cell": {"a": 4.089, "c": 10.203}, "sites": [["Y", "2g", 0, 0.5, 0.2508], ["Pd", "1a", 0, 0, 0], ["Pd", "2g", 0, 0.5, 0.626], ["Zn", "1b", 0.5, 0.5, 0], ["Si", "1c", 0.5, 0.5, 0.5], ["Si", "1d", 0, 0, 0.5], ["Si", "2g", 0, 0.5, 0.8607]], "relaxed_in": "r²SCAN", "starting_structure": "a calculated one from the Alexandria database"}, "values": {"filled_shells": {"Y 4d": {"electrons_per_atom": 2.2, "centre_eV": -2.69, "lower_mark_eV": -7.8, "upper_mark_eV": -0.5}, "Pd 4d": {"electrons_per_atom": 9.2, "centre_eV": -4.43, "lower_mark_eV": -6.3, "upper_mark_eV": -2.3}, "Zn 3d": {"electrons_per_atom": 9.9, "centre_eV": -7.76, "lower_mark_eV": -8.2, "upper_mark_eV": -7.3}, "Si 3p": {"electrons_per_atom": 3.1, "centre_eV": -3.64, "lower_mark_eV": -7.1, "upper_mark_eV": -0.8}}, "states_at_the_fermi_level_per_eV_per_atom": 0.28, "mean_states_per_eV_per_atom_in_ranges_from_the_fermi_level": {"−1.5 to 0 eV": 0.43, "−0.3 to 0 eV": 0.3, "0 to 0.3 eV": 0.28, "0 to 1.5 eV": 0.27}, "shares_at_the_fermi_level_percent": {"Si 3p": 38, "Y 4d": 31, "Pd 4d": 16, "the rest": 14}, "states_at_the_fermi_level_per_eV_per_atom_of_its_element": {"Y 4d": 0.44, "Pd 4d": 0.15, "Zn 3d": 0.013, "Si 3p": 0.27}}, "ground_state": {"method": "r²SCAN", "program": "our DFT code", "energy_above_hull_meV_per_atom": 50, "magnetic_order": "none"}, "notes_on_the_results": {"notes": ["Within 1.5 eV of the Fermi level the density of states, per eV and atom and averaged over about 0.1 eV, is highest (0.62) at the lower end of that range. Within 1.5 eV of the Fermi level it is lowest (0.18) at +1.40 eV."]}, "run_times": {"this_property": ["Our DFT code, r²SCAN single point with density of states (10 atoms, 324 k-points, 1,792-point k-mesh for the density of states): 22 s on 16 vCPUs (AMD EPYC)."]}}